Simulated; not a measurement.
{"formula": "CuSbS3", "space_group": "R-3", "property": "point defect", "of": {"defect": "interstitial Sb"}, "method": {"name": "r²SCAN+rVV10 supercell at one k-point, searched from several starting structures in PBEsol, corrected for its size, and set against HSE06's band edges", "program": "VASP 6.6.1, with our DFT code for the band edges and the permittivity, and pydefect 0.10.1 for the correction"}, "notes": ["Charges from +3 to +1 were calculated, in a supercell of 60 atoms whose images lie 11.3 Å apart. There, at one mean-value k-point, away from Γ, VASP relaxed eleven defect structures with PBEsol, and then, with r²SCAN+rVV10, the best at each charge that the defect held. A relaxation stops, often at its first step in the second functional, once it is predicted to gain under 4 meV more in the first or 8 meV in the second, and that gain is counted. One that runs out of steps may have up to 50 meV left. The size correction (after Kumagai and Oba) uses a static permittivity of 7.3 to 18.4 by axis, from our DFT code's perturbation theory with r²SCAN. That functional gives this crystal a direct gap of only 0.34 eV, so the permittivity is a rough one, from a coarse k-mesh that avoids the points of high symmetry.", "The remaining notes are on the crystal's structure and ground state.", "r²SCAN+rVV10 puts Cu's and Ag's filled d levels too high, so such a compound's gap is typically 0.6 to 1.1 eV too narrow, and can close."], "caution": "Some of these results are doubtful; see the notes after them.", "values": {"host_band_gap_eV": 0.87, "stable_charges": [3, 2, 1, 0], "further_charges_may_be_stable": true, "transition_levels": [{"charges": "+3/+2", "above_valence_band_eV": 0.44, "below_conduction_band_eV": 0.43}, {"charges": "+2/+1", "above_valence_band_eV": 0.59, "below_conduction_band_eV": 0.28}, {"charges": "+1/0", "above_valence_band_eV": 0.86, "below_conduction_band_eV": 0.01, "kind": "shallow donor"}], "formation_energy_with_fermi_level_at_valence_band_top_eV": {"+3": -0.51, "+2": -0.07, "+1": 0.52, "0": 1.38}, "formation_energy_with_fermi_level_in_mid_gap_eV": 0.8, "growth_for_these_energies": {"favours_the_defect": "most", "chemical_potentials_from_elements_at_0_K_eV": {"Sb": -0.76}, "in_equilibrium_with": ["the phases into which the crystal would decompose, in its place", "solid CuS₂ from the Materials Project", "solid Sb₂S₃ from the Materials Project", "solid Cu₉Sb₄S₁₂ (structure by analogy)"]}, "unpaired_electrons": {"+3": 0, "+2": 1, "+1": 0}}, "structure": {"cell": {"a": 6.282, "c": 18.16}, "sites": [["Cu", "6c", 0, 0, 0.0752], ["Sb", "6c", 0, 0, 0.3345], ["S", "18f", 0.0033, 0.3522, 0.9168]], "relaxed_in": "r²SCAN+rVV10", "starting_structure": "a calculated one from the Alexandria database"}, "ground_state": {"method": "r²SCAN+rVV10", "program": "our DFT code", "energy_above_hull_meV_per_atom": 38, "magnetic_order": "none"}, "notes_on_the_results": {"notes": ["Aligned by the mean electrostatic potential, HSE06's valence-band top lies 0.46 eV below r²SCAN+rVV10's, and its conduction-band bottom 0.11 eV above r²SCAN+rVV10's, whose gap is 0.30 eV with the supercell's settings. These values leave out spin–orbit coupling, which narrows the ground state's gap by 0.02 eV. Unless it is said below, a deep level stays put while those edges move, so its depth changes by that edge's shift.", "The level (+1/0) is shallow: no supercell had that charge, and a hydrogen-like model with a calculated band mass of 0.13 free-electron masses binds it by under 0.01 eV. At a charge of +2 and +1 the electron has a wide orbital made of the band's own states, so that electron's energy is counted from the conduction-band bottom, and moves with it from r²SCAN to HSE06.", "At a charge of +3, it has 6 S at 2.64 Å. At a charge of +2, with one unpaired electron, it has 6 S at 2.63 Å. At a charge of +1, it has 6 S at 2.62 Å.", "These energies put the crystal 38 meV per atom above its competing phases of other formulas, so it is taken as level with them, which narrows the chemical potentials' range or fixes them. From its element at 0 K, whatever else that would form, it costs 0.76 eV less.", "The following capture's numbers are only for information, and aren't settled, since a carrier has a wide orbital, which so small a cell confines. At a charge of +2 the defect can capture a hole from the valence-band top, which frees 0.44 eV. The atoms then move, by 1.2 amu^½ Å in mass-weighted distance, and give 0.10 eV to phonons, so the emission peaks at 0.34 eV. Of that relaxation, 0.05 eV is the correction for the cell's size, mostly for the ions' polarisation beyond it. The motion and its forces are only those within the cell. They relax too little within the cell for the phonons' energy to be told from noise, but by a classical estimate the band is 0.17 eV wide at half its height at 300 K. As it came, that energy is 26 meV, for a Huang–Rhys factor of 3.9, which is only for information. The two states' parabolas cross 0.28 eV up, which is the classical barrier to capture without light. Any error in HSE06's gap passes into these energies.", "No run was made at a charge of 0, so a deeper state there isn't ruled out. No run was made at a negative charge, since the search stops where PBEsol shows no level of the defect's own for more electrons, so such a state isn't ruled out. The search stops at a charge of +3, though the defect has more electrons to lose. So a level may be missing, and the formation energy too high where the Fermi level is low. Not every starting structure settled in the search for a distortion that traps an electron at a charge of +3, so a lower state at a charge of +2 may have been missed.", "With the Fermi level less than 0.17 eV above the valence-band top its energy is below zero, so it would form until it had pushed the Fermi level back.", "The size correction reaches 1.8 eV, so the energy at a charge of +3 is less sure. The charge +2 is stable by only 0.08 eV, which is within this method's error, so it may not be stable at all. Each charge's spin was chosen at a k-point that splits degenerate levels, and in PBEsol unless another came close there, so a higher one may be the true one. Only its likeliest places were calculated, so a lower one may have been missed. Only the nearest neighbours are listed, so longer bonds may be left out."], "on_the_method": {"known_error": "This sort of defect wasn't checked systematically, but donors' levels deeper than 0.1 eV were 0.4 eV from measured ones on average, and anion vacancies' 0.6 eV; formation energies were 0.5 eV off for Schottky and Frenkel pairs, nearly all in halides, and a like calculation of neutral oxygen vacancies was 0.8 eV off."}}, "run_times": {"this_property": ["Our DFT code, r²SCAN single point, 2 runs (10 atoms): 8 s (4×4×4 k-mesh) and 12 s (200 k-points) on 4 vCPUs (AMD EPYC).", "Our DFT code, r²SCAN single point with band energies (10 atoms, 100 k-points, bands at 112 k-points): 9 s on 16 vCPUs (AMD EPYC).", "Our DFT code, r²SCAN single point with band energies (10 atoms, 100 k-points, bands at 13 k-points): 15 s on 4 vCPUs (AMD EPYC).", "Our DFT code, HSE06 single point with band energies (10 atoms, 81 k-points, bands at 2 k-points): 77 s on 16 vCPUs (AMD EPYC).", "Our DFT code, HSE06 single point (10 atoms, 81 k-points): 57 s on 16 vCPUs (AMD EPYC).", "Our DFT code, r²SCAN single point with band energies (10 atoms, 98 k-points, bands at 4 k-points): 6 s on 4 vCPUs (AMD EPYC).", "Our DFT code, r²SCAN DFPT permittivity and Born charges with their ground state (10 atoms, 50 k-points): 2.4 min on 16 vCPUs (AMD EPYC).", "Our DFT code, r²SCAN DFPT Γ-point phonons with their ground state (10 atoms, 50 k-points): 8.3 min on 16 vCPUs (AMD EPYC).", "pydefect, finite-size charge corrections, 16 runs: 2 to 3 s each on 4 vCPUs (AMD EPYC), summing to 37 s.", "Its runs, timed or not, include those on the perfect crystal, and any on an element, but not those behind its hull of competing phases."]}}